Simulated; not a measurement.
{"formula": "Pd5Sb", "space_group": "C2/m", "property": "orbital make-up of the electronic states", "method": {"name": "r²SCAN, with Löwdin's projections of the states", "program": "our DFT code", "known_error": "In our tests on 61 crystals, our DFT code and VASP agreed within 0.05 eV on a centre and 1 point on a share nine times in ten, but another choice of orbitals often changes a share by 10 to 60% of itself, and typically moves a centre by 0.1 eV, or by 0.3 for an early metal's d and 0.7 for a metal's p."}, "notes": ["Our DFT code projects the states on free atoms' orbitals, made orthogonal by Löwdin's method, and our own script averages over energy, so counts and shares are approximate.", "A shell's centre is the mean energy of the middle 80% of its filled states, over all its element's atoms, and its marks are the means around their 10% and 90% points. Its count includes its share of the bonds, so a formally empty shell has one too.", "Energies are from the Fermi level, and states are counted down to −12 eV, or −17 for Sb 5s and Sb 5p. A shell may have gaps between its marks, so its centre is a mean and needn't be a level. Weight in a distant band can pull a mark far out, and the centre too.", "Densities of states are of both spins, and are converged to about 5%, except beside narrow peaks and in dips. Those at the Fermi level are averaged over about 0.1 eV, so beside a steep edge they take in its tail.", "The rest of the states lies in shells that aren't named, such as most elements' outer s, or in no orbital, as between the atoms. Most metals' empty p shells aren't projected on, so their neighbours' counts and shares take in part of that weight.", "These states are calculated without spin–orbit coupling, which would split Sb 5p."], "structure": {"cell": {"a": 5.695, "b": 7.846, "c": 8.574, "beta": 94.89}, "sites": [["Pd", "4g", 0, 0.2077, 0], ["Pd", "4i", 0.2562, 0, 0.5088], ["Pd", "4i", 0.3132, 0, 0.8476], ["Pd", "8j", 0.0182, 0.2412, 0.6668], ["Sb", "4i", 0.2399, 0, 0.1965]], "relaxed_in": "r²SCAN", "starting_structure": "a calculated one, made by putting other elements into a structure from the Materials Project or the Crystallography Open Database and relaxing it with the learned potential PET-OMat"}, "values": {"filled_shells": {"Pd 4d": {"electrons_per_atom": 9.4, "centre_eV": -2.67, "lower_mark_eV": -4.7, "upper_mark_eV": -0.8}, "Sb 5s": {"electrons_per_atom": 1.5, "centre_eV": -10.48, "lower_mark_eV": -11.3, "upper_mark_eV": -3.6}, "Sb 5p": {"electrons_per_atom": 3.1, "centre_eV": -4.8, "lower_mark_eV": -6.3, "upper_mark_eV": -1.4}}, "states_at_the_fermi_level_per_eV_per_atom": 0.47, "mean_states_per_eV_per_atom_in_ranges_from_the_fermi_level": {"−1.5 to 0 eV": 1.34, "−0.3 to 0 eV": 0.53, "0 to 0.3 eV": 0.4, "0 to 1.5 eV": 0.37}, "shares_at_the_fermi_level_percent": {"Pd 4d": 69, "Sb 5p": 14, "Sb 5s": 3, "the rest": 13}, "states_at_the_fermi_level_per_eV_per_atom_of_its_element": {"Pd 4d": 0.39, "Sb 5s": 0.084, "Sb 5p": 0.41}}, "ground_state": {"method": "r²SCAN", "program": "our DFT code", "energy_above_hull_meV_per_atom": 0, "magnetic_order": "none"}, "notes_on_the_results": {"notes": ["Within 1.5 eV of the Fermi level the density of states, per eV and atom and averaged over about 0.1 eV, is highest (1.98) at −1.05 eV. Within 1.5 eV of the Fermi level it is lowest (0.31) at the upper end of that range."]}, "run_times": {"this_property": ["Our DFT code, r²SCAN single point with density of states (12 atoms, 256 k-points, 1,568-point k-mesh for the density of states): 63 s on 16 vCPUs (AMD EPYC)."]}}